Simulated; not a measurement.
{"formula": "Cs3Na3CdBr8", "space_group": "R-3m", "property": "spin–orbit splittings at the band edges", "method": {"name": "r²SCAN with spin–orbit coupling", "program": "dft", "known_error": "In our tests on 11 semiconductors with no atom heavier than tellurium, r²SCAN's split-off energies were typically 5% under the measured ones (in Carrier and Wei, arXiv:cond-mat/0403409), while its gaps are usually too narrow, and its spin splittings have had only one test against measurement (Sakano et al., arXiv:1205.3005)."}, "notes": ["The bands, and so the gap, were made self-consistent with spin–orbit coupling, with no atom moved.", "The crystal has an inversion, which with time reversal keeps every level twofold, so no band's spins are split.", "The remaining notes are on the crystal's structure and ground state.", "The gap of a halide in r²SCAN+rVV10 is typically 25 to 35% too narrow, by our tests."], "values": {"r²SCAN_gap_without_the_coupling_eV": 3.89, "r²SCAN_gap_with_the_coupling_eV": 3.8, "valence_top_at": "Γ", "conduction_bottom_at": "Γ", "valence_spin_splitting_meV": 0, "valence_spin_splitting_coefficient_α_eV_Å": 0, "conduction_spin_splitting_meV": 0, "conduction_spin_splitting_coefficient_α_eV_Å": 0}, "structure": {"cell": {"a": 8.658, "c": 24.654}, "sites": [["Cs", "9d", 0.5, 0, 0.5], ["Na", "9e", 0.5, 0, 0], ["Cd", "3a", 0, 0, 0], ["Br", "6c", 0, 0, 0.2681], ["Br", "18h", 0.1574, 0.8426, 0.0625]], "relaxed_in": "r²SCAN+rVV10", "starting_structure": "a calculated one from the Alexandria database"}, "ground_state": {"method": "r²SCAN+rVV10", "program": "dft", "energy_above_hull_meV_per_atom": 63, "magnetic_order": "none"}, "notes_on_the_results": {"notes": ["Without the coupling, neither edge is a threefold level that lies clear of the other bands, so no split-off energy is given."]}, "run_times": {"this_property": ["r²SCAN single point, 2 runs (15 atoms): 11 s (25 k-points) and 23 s (108 k-points) on 4 vCPUs (Intel Xeon).", "r²SCAN single point with band energies (15 atoms, 25 k-points, bands at 28 k-points): 9 s on 16 vCPUs (Intel Xeon).", "r²SCAN single point with band energies (15 atoms, 25 k-points, bands at 19 k-points): 19 s on 4 vCPUs (Intel Xeon).", "r²SCAN+SOC single point with band energies (15 atoms, 25 k-points, with a search for the band edges over many further k-points): 10 s on 16 vCPUs (AMD EPYC).", "Together these used 8.6 vCPU-minutes."]}}